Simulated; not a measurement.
{"material": "amorphous Ni₅₀B₃₄W₁₀Ta₆", "nominal_atomic_percent": {"B": 34.0, "Ni": 50.0, "Ta": 6.0, "W": 10.0}, "how_its_cells_were_made": "The learned potential PET-MAD-S 1.6 cooled 6 melts of about 100 atoms (starting temperature 3700 to 4100 K) at 100 to 110 K/ps, with its pressure corrected to DFT's, to 45% of their starting temperature, and then to 300 K in a few ps. VASP, in r²SCAN at one k-point, without spin, then relaxed each glass's atoms and volume at 0 K. So fast a quench leaves more disorder than a real glass has, and the composition may really crystallise or unmix.", "cell": "Number 1 of 5. One cell's values scatter about the glass's.", "atoms_in_the_cell": {"B": 34, "Ni": 50, "Ta": 6, "W": 10}, "structure": {"method": "A learned potential's quench, relaxed in r²SCAN by VASP.", "cubic_cell_side_angstrom": 9.974, "positions_angstrom": {"B": [[7.39, 6.03, 6.77], [3.74, 1.01, 7.38], [8.77, 2.59, 8.78], [9.87, 1.05, 5.78], [0.81, 2.8, 2.61], [9.43, 8.01, 4.51], [1.0, 4.5, 5.83], [7.13, 9.1, 6.3], [0.79, 1.5, 1.34], [8.69, 5.72, 7.73], [0.06, 9.05, 3.02], [8.21, 7.94, 0.79], [6.98, 3.71, 5.02], [4.97, 1.54, 4.21], [1.33, 8.55, 0.19], [1.35, 7.64, 8.68], [1.3, 3.5, 8.99], [4.27, 2.55, 0.11], [6.26, 1.65, 7.86], [4.76, 8.81, 2.76], [5.91, 1.98, 1.08], [2.81, 6.98, 8.09], [5.56, 8.72, 9.11], [6.16, 5.42, 1.19], [4.32, 5.72, 0.61], [5.54, 8.66, 5.7], [2.75, 4.92, 1.39], [0.69, 4.78, 4.16], [7.8, 1.74, 1.54], [5.11, 5.64, 3.8], [2.61, 7.63, 5.02], [3.32, 2.08, 3.84], [4.3, 3.93, 6.28], [5.94, 5.72, 7.82]], "Ni": [[1.65, 0.87, 6.86], [6.33, 7.63, 7.46], [6.03, 9.76, 4.05], [2.6, 3.85, 3.18], [0.89, 9.47, 4.78], [8.18, 8.42, 2.8], [5.45, 9.85, 7.31], [4.57, 6.96, 9.01], [8.44, 9.72, 4.97], [7.35, 1.5, 9.59], [8.84, 4.93, 5.66], [9.94, 3.06, 7.15], [4.98, 0.79, 9.47], [9.11, 6.22, 3.59], [6.15, 1.88, 5.85], [2.32, 3.53, 7.13], [3.9, 5.36, 7.5], [2.22, 0.26, 0.68], [6.74, 6.97, 9.94], [9.07, 4.45, 9.12], [7.71, 9.0, 8.92], [1.87, 0.95, 2.98], [2.24, 2.8, 1.07], [3.75, 6.26, 2.46], [4.74, 2.86, 7.9], [0.45, 1.63, 9.14], [2.45, 6.82, 0.36], [4.6, 7.52, 4.29], [1.67, 8.21, 6.71], [4.03, 7.61, 6.58], [9.44, 7.03, 9.33], [9.13, 3.8, 3.32], [9.45, 2.95, 1.0], [2.79, 1.86, 8.88], [4.2, 8.59, 0.79], [0.3, 9.32, 8.42], [6.67, 2.19, 3.18], [5.75, 5.34, 5.77], [8.41, 2.39, 5.26], [0.95, 4.96, 0.45], [7.18, 3.62, 0.92], [5.65, 4.64, 9.36], [0.82, 6.59, 5.17], [0.21, 7.62, 1.59], [6.87, 4.86, 3.28], [6.04, 7.13, 2.34], [1.38, 5.87, 2.67], [4.97, 3.6, 4.34], [3.2, 4.29, 9.48], [3.63, 2.19, 5.79]], "Ta": [[7.15, 7.23, 4.76], [3.48, 9.79, 5.13], [6.55, 9.6, 1.3], [8.56, 5.61, 1.37], [2.38, 8.39, 2.71], [1.03, 5.59, 7.78]], "W": [[8.99, 7.71, 6.8], [4.26, 0.91, 2.17], [9.39, 9.87, 0.82], [7.26, 3.74, 7.46], [3.07, 5.4, 5.05], [3.08, 9.19, 8.54], [4.77, 3.81, 1.82], [8.31, 0.86, 7.35], [9.23, 1.2, 3.14], [1.2, 2.56, 4.88]]}}, "density": {"method": "The volume that VASP's r²SCAN gave after the learned potential's quench.", "known_error": "Against 31 measured amorphous metals it was 3% high on average, and its root-mean-square error in a change was 9%.", "g_per_cm3": 10.4}, "resistivity": {"method": "Calculated by the Kubo–Greenwood formula, in r²SCAN without spin, by our plane-wave PAW DFT code, at 500 eV on a shifted 3×3×3 mesh. The formula's delta function is broadened to a half-width of 0.1 eV at 1/e of its height. The conductivity is averaged over the axes. The structure is VASP's relaxed one, with no thermal motion, so the temperature enters only by the Fermi function. Spin–orbit coupling, localisation beyond the cell, and a real sample's impurities, voids and surfaces are left out.", "known_error": "It narrowly missed our bar on 93 measured amorphous metals with under 40% of Mn, Fe and Co. It was about 10% low on average, and the root-mean-square error of the logarithm was 26% (32% among films), against 53% for one constant. By a split made afterwards, the 71 that are based on transition metals give 21% against 28%, with 83% of clearly different pairs in the right order, where our bar is 85%. All ten that measure over 300 µΩ cm came out at 0.4 to 0.7 of that. Only one of the 93 held nitrogen, and none was a boride or phosphide of an early transition metal.", "at_300_k_microohm_cm": 195.0, "at_other_broadenings_microohm_cm": {"0.05 eV": 197.0, "0.2 eV": 182.0, "0.4 eV": 170.0}, "notes_on_the_results": {"cautions": ["Among the checked alloys that were calculated at 100 to 200 µΩ cm, one constant did as well as this method (22%), so a small difference from another such alloy may not be real."]}}, "density_of_states": {"method": "Our sums over the same levels, in r²SCAN without spin, by our plane-wave PAW DFT code, each broadened by exp(−x²/s²) with s = 0.15 eV, and counting both spins.", "known_error": "It wasn't checked against measurements. A measured Sommerfeld coefficient is larger than the bare one, by the electrons' coupling to vibrations and spins.", "at_the_fermi_level_per_ev_and_atom": 0.51}, "run_times": ["r²SCAN ground state and Kubo–Greenwood sums in our DFT code (100 atoms): 138 s on 16 vCPUs (AMD EPYC)."]}